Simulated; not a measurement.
{"formula": "Ba2LaInO5", "space_group": "Cmc2_1", "property": "effective masses", "method": {"name": "r²SCAN without spin–orbit coupling or phonons, as the bare bands' conductivity masses, averaged over each edge's carriers at 300 K", "program": "The DFT code and BoltzTraP2 26.3.1", "known_error": "We have no test on bands as narrow as its holes', whose masses depend strongly on the functional, and whose real carriers often hop as small polarons, while in our tests the electrons' masses of 12 semiconductors were 8% off HSE06's."}, "notes": ["A carrier's mass is the harmonic mean over directions.", "The distance to the next band is the least at one k-point, among the states within 0.1 eV of the edge.", "Spin–orbit coupling on its heavy atoms can change the masses markedly.", "Coordinates of k are in the reciprocal axes of the conventional cell.", "The remaining notes are on the crystal's structure and ground state.", "The gap in r²SCAN is typically 20 to 30% too narrow, by our tests."], "values": {"electron_mass_mₑ": 0.45, "electron_masses_by_direction_mₑ": {"along a": 0.42, "along b": 0.45, "along c": 0.48}, "electron_density_of_states_mass_mₑ": 0.44, "effective_density_of_conduction_states_at_300_K_per_cm3": 7.3e+18, "conduction_bottom_at": "Γ", "distance_to_the_next_conduction_band_eV": 0.86, "hole_mass_mₑ": 4.3, "hole_masses_by_direction_mₑ": {"along a": 1.8, "along c": 8.5, "along b": 33}, "hole_density_of_states_mass_mₑ": 8.2, "effective_density_of_valence_states_at_300_K_per_cm3": 5.9e+20, "valence_top_at": "zone-boundary point k = (0.5, 0.5, 0)", "distance_to_the_next_valence_band_eV": 0.0}, "structure": {"cell": {"a": 3.704, "b": 14.863, "c": 11.48}, "sites": [["Ba", "4a", 0, 0.1029, 0], ["Ba", "4a", 0, 0.1366, 0.3992], ["La", "4a", 0, 0.2174, 0.6815], ["In", "4a", 0, 0.4775, 0.2341], ["O", "4a", 0, 0.0491, 0.6519], ["O", "4a", 0, 0.2786, 0.043], ["O", "4a", 0, 0.3267, 0.3053], ["O", "4a", 0, 0.3774, 0.6946], ["O", "4a", 0, 0.4903, 0.91]], "relaxed_in": "r²SCAN", "starting_structure": "a calculated one from the Alexandria database"}, "ground_state": {"method": "r²SCAN", "program": "dft", "energy_above_hull_meV_per_atom": 53, "magnetic_order": "none"}, "run_times": {"this_property": ["r²SCAN single point with band energies, 5 runs (18 atoms, 48 k-points): from 15 s (bands at 48 k-points) to 52 s (bands at 320 k-points) on 16 vCPUs (AMD EPYC), summing to 3.5 min.", "r²SCAN single point with band energies (18 atoms, 48 k-points, bands at 27 k-points): 37 s on 4 vCPUs (AMD EPYC).", "BoltzTraP2, band interpolation and Boltzmann transport (18 atoms, 9 bands, 499 irreducible k-points): 16 s on 4 vCPUs (Intel Xeon).", "Together these used 60 vCPU-minutes."]}}